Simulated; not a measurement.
{"formula": "EuBiW2O9", "space_group": "Pnma", "property": "a calculation that gave no result", "of": "relaxed structure and ground state", "method": {"name": "rVV10", "program": "VASP 6.6.1", "in_general": "The crystal is relaxed with density functional theory in VASP, a plane-wave PAW code, using rVV10, a nonlocal van der Waals functional, with spin. DFT starts from a learned potential's guess (PET-MAD or PET-OMat) where that lies near the starting structure, and from the starting structure too where the guess goes far. A few collinear magnetic orders are tried wherever a moment survives, and the relaxation keeps the starting symmetry unless such an order lowers it. All this is at 0 K, for perfectly ordered crystals, without zero-point energy, spin–orbit coupling or a Hubbard U. VASP gives the energies, forces and stresses, and our own optimiser moves the atoms and the cell, with the stress corrected for the finite cutoff."}, "notes": ["Its times may leave out other runs that it had begun."], "structure": {"relaxed_in": null, "starting_structure": "a measured one from the Crystallography Open Database", "before_relaxation": {"space_group": "Pnma", "cell": {"a": 32.295, "b": 5.652, "c": 3.985}, "sites": [["Eu", "4c", 0.1667, 0.25, 0.2364], ["Bi", "4c", 0.0276, 0.25, 0.794], ["W", "4c", 0.294, 0.25, 0.3002], ["W", "4c", 0.422, 0.25, 0.7976], ["O", "4c", 0.2414, 0.25, 0.226], ["O", "4c", 0.2984, 0.25, 0.742], ["O", "4c", 0.4269, 0.25, 0.243], ["O", "8d", 0.0281, 0.5237, 0.2357], ["O", "8d", 0.1114, 0.5047, 0.2329], ["O", "8d", 0.1788, 0.0254, 0.7294]]}}, "notes_on_the_results": {"notes": ["It was stopped before it finished."]}, "run_times": {"this_calculation": ["The learned potential PET-OMat, first guess at the structure, which DFT may not use (52 atoms): 15 s on 4 vCPUs (AMD EPYC).", "VASP, rVV10 single point, 2 runs (52 atoms, 18 k-points, spin-polarised, light settings): 21 to 42 min each on 32 vCPUs (AMD EPYC).", "The learned potential PET-OMat, finite-difference Hessian to precondition DFT's relaxation, 2 runs (52 atoms): 20 to 22 s each on 4 vCPUs.", "VASP, rVV10 relaxation, unfinished, 2 runs (52 atoms, spin-polarised): 5.0 h (18 k-points) and 5.0 h (36 k-points) on 32 vCPUs (AMD EPYC).", "Together these used 354 vCPU-hours."]}}